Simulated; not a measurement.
{"fragment": "CH2", "formula": "CH2", "face": "Rh(100)", "about": "Part of a network of reactions for the thermal atomic layer deposition of Rh on itself. The slab was cut from the crystal at rev-vdW-DF2's lattice (a = 3.811 Å), and is 7.6 Å thick, with its lowest 60% of atoms held. In rev-vdW-DF2 its surface energy is 14% above that of the lowest face that was tried, (111). In rev-vdW-DF2's tests of this slab with Cl, CO and an adatom, a finer k-mesh than the energies' moved an energy of adsorption by up to 0.01 eV (0.6%), a wider cell (where the site was the same) by 0.007 eV (0.4%), and more held layers by 0.02 eV (1.1%), where the percentages are of those energies' mean size.", "method": "Plane-wave PAW DFT. rev-vdW-DF2 made the structures and vibrations, from starts that learned potentials proposed, and r²SCAN+rVV10, optB88-vdW and RPBE are single points on those structures. optB88-vdW is close kin to rev-vdW-DF2, so their agreement shows little, and RPBE has no dispersion, so it binds large fragments too weakly. A star marks what is adsorbed. Each fragment is alone in its cell on a clean face, where a film that grows is crowded and rough. Energies are electronic, with no zero-point energy unless they say so. The slab is Rh80, with its lowest 48 atoms held, in a cell of 1.16 nm² by 22.5 Å, with a dipole correction. Its k-mesh is 2×2 shifted for structures and 3×3 for energies, which are extrapolated from a Gaussian smearing of 0.2 eV. Each energy had a search for lower electronic states. rev-vdW-DF2's also tested for a magnet, and the other methods have spin only where it found one. Free molecules and solids were relaxed in rev-vdW-DF2 too, in cells and meshes of their own, and each method has one cutoff for them and the slab. Atoms count as bonded within 1.22 times the sum of their covalent radii plus 0.1 Å, and hollows of different stacking aren't told apart. Wavenumbers are with the slab held still, so by the reduced mass the stretch of a bond to one of its atoms is too low, by up to about half where that atom is much the lighter.", "search": "The learned potential PET-MAD relaxed 32 starts, which were made by docking it at random sites. It then tried 16 changes to the lowest. Another learned potential relaxed 96 more starts. DFT relaxed 5 of the proposed structures.", "known_errors": ["Against 9 binding energies of H, O and small molecules on Ru, Rh and Ir, derived from measurements, the mean absolute error was 0.33 eV (29% of the mean size) in rev-vdW-DF2, 0.49 (43%) in r²SCAN+rVV10, 0.33 (29%) in optB88-vdW and 0.29 (25%) in RPBE. In rev-vdW-DF2, all of them were too strong. RPBE's error is mostly that of NH₃ and two alkanes, which it binds too weakly or not at all. In rev-vdW-DF2, 7 differences between them of over 0.2 eV (0.61 on average) were 25% off, and 100% had the right sign. So rev-vdW-DF2 missed our pass mark (0.2 eV and 25%, with differences under 50% off and 85% right in sign). Trends between faces are barely tested. No measured case had a halogen, a precursor or a large ligand, or was on Mo or a compound.", "A random 75 early fragments were searched again, about three times as hard and from another seed. In rev-vdW-DF2 that found a state over 0.1 eV lower (3% of a mean formation energy) in 6 of them, by at most 0.8 eV. The larger ones among them had had about 50 to 65 starts on PET-MAD, where later ones have 112."], "first_starts_that_became_something_else_on_PET-MAD": {"CH* + H*": 1}, "formation_energy_eV": {"reaction": "CH4(g) → CH2* + H2(g)", "rev-vdW-DF2": 0.55, "r²SCAN+rVV10": 0.46, "optB88-vdW": 0.69, "RPBE": 1.12, "range": "0.66 eV, 94% of their mean size (0.23 eV without RPBE)", "signs": "agree"}, "in_rev-vdW-DF2": {"bonded": "C to 4 Rh; H to 2 Rh", "bonds_to_the_slab_Å": {"C1–Rh(s)": [2.07, 2.07, 2.33, 2.33], "H3–Rh(s)": [1.91, 1.91]}, "own_bonds_Å": {"C1–H2": 1.11, "C1–H3": 1.25}, "bader_charge_e": -0.35, "bader_charges_e": {"C1": -0.43, "H2": 0.08, "H3": -0.0}, "work_function_eV": {"clean": 5.37, "with_it": 5.19}, "d_band_centre_of_the_bonded_atoms_when_clean_eV": -1.69, "largest_move_of_a_slab_atom_Å": 0.07, "wavenumbers_cm-1": "191 347 458 593 613 766 1307 1616 2911", "poses_and_their_eV_above_it_on_the_structures_mesh": [["C to 4 Rh; H to 2 Rh", 0.0], ["C to 4 Rh; H to 1 Rh", 0.07], ["C to 2 Rh", 0.15]], "structure_Å": "C1 0.00 0.00 1.14; H2 0.30 0.00 2.21; H3 -1.23 0.00 1.33; Rh(s) -1.53 -1.37 0.04; Rh(s) -1.53 1.37 0.04; Rh(s) 1.15 -1.34 0.06; Rh(s) 1.15 1.34 0.06"}, "run_times": ["a search for a fragment's poses with the learned potential PET-MAD (83 atoms): 135 s on 16 vCPUs (AMD EPYC).", "relaxations with a learned potential, and not DFT (83 atoms): 11 s on one shared H100.", "rev-vdW-DF2 relaxation of a slab, 6 runs (80 to 83 atoms): 57 to 122 s each on 16 vCPUs (AMD EPYC, Intel Xeon).", "rev-vdW-DF2 single point on a slab, with a search for lower electronic states, 3 runs (80 to 83 atoms): 26 to 770 s each on 16 vCPUs (AMD EPYC, Intel Xeon).", "r²SCAN+rVV10 single point on a slab, with a search for lower electronic states, 2 runs (80 to 83 atoms): 293 to 309 s each on 16 vCPUs (AMD EPYC, Intel Xeon).", "optB88-vdW single point on a slab, with a search for lower electronic states, 2 runs (80 to 83 atoms): 57 to 98 s each on 16 vCPUs (AMD EPYC, Intel Xeon).", "RPBE single point on a slab, with a search for lower electronic states, 2 runs (80 to 83 atoms): 41 to 70 s each on 16 vCPUs (AMD EPYC, Intel Xeon).", "rev-vdW-DF2 force constants of an adsorbate by finite differences in the DFT code (83 atoms): 359 s on 16 vCPUs (AMD EPYC)."]}